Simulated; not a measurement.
{"title": "Diffusion of Co through NiSi₂, by Si vacancies", "series": ["Co in silicides, on a non-metal's site", "Guests in NiSi₂, on the Si site"], "method": "Plane-wave PAW DFT in our DFT code, in a neutral periodic cell of the ideal crystal, of fixed size, at 0 K, with no zero-point energy or spin–orbit coupling. The learned potential PET-MAD-S 1.6 proposed starting structures, and gives none of the values. r²SCAN relaxed them with quicker settings: a 2×2×2 k-mesh, a smearing of 0.2 eV, coarser grids, larger cores for a host's late metals, and plane waves that fade out around 390 eV. r²SCAN's energies are single points at those structures, on a 5×5×5 mesh (interpolated from a coarser one) with that cutoff at 510 eV and a search for lower electronic and magnetic states, and are extrapolated from a smearing of 0.1 eV to none. PBEsol, RPBE and optB86b-vdW gave single points on the coarse mesh, with spin only where r²SCAN has moments and with those structures stretched to each one's own lattice, and take r²SCAN's correction for the mesh.", "search": "The potential found 21 forms and tried 92 paths between them. r²SCAN then made 19 relaxations, screened the saddles that could matter by single points, and made 10 climbing-image elastic bands, from bent starts. No saddle's vibrations were calculated. The search allows one vacancy, within 4.9 Å of the guest, and at most one host atom on a wrong site, so it leaves out clusters of vacancies. This is diffusion through the perfect lattice, while in a real film grain boundaries are often much faster.", "definitions": "The migration barrier is the highest saddle of the lowest path found on which the guest can travel without end, over the defect's lowest form. The pair has to travel as a whole, so the vacancy must also get round the guest, or leave it and come back. A binding energy is positive where the two attract. The activation energies are the highest saddle over the lone guest on its site, with and without the cost of making the vacancy, and hold at low temperature while few guests are paired. But where a vacancy costs less than the binding energy, most guests on these sites are paired in equilibrium, so the one with equilibrium vacancies counts from the pair, and equals the migration barrier. Clusters aren't allowed for. A guest that prefers another sort of site has to pay that difference too. A removed host atom goes to a reservoir at either of two limits. Each is where the host meets that pure element (face-centred cubic Ni; diamond-cubic Si) or, if that comes first, where the other element's vacancies cost nothing. Each method has its own limits, which are named as in r²SCAN. These are outer bounds, which ignore antisites, the host's other compounds and any that the guest would form. A relaxation volume is by how much the defect would swell a free crystal, and directions are on the conventional cell's three axes.", "known_errors": "Against measurements, the main method's activation energies with equilibrium vacancies, taken at a pure element's chemical potential or midway between the two and not at these records' narrower limits, were 51% off on average (2.25 eV, and at worst 101% too high, for Mo in MoSi₂) for 10 cases in TiC, ZrC, NbC, NiAl, MoSi₂, TiSi₂, CoSi₂ and TiN, and 9 were too high. That misses our mark for the values. The other functionals erred alike. The cell's size and the search's limits explain a part. The rest, which wasn't tested, is probably that real samples are off stoichiometry, and diffuse by clusters of defects or along boundaries. So diffusion in a real film may be many decades faster. The barrier wasn't checked apart from the other terms. In tests, a final mesh 1.6 times as dense moved 9 barriers by 0.01 eV on average (0.4% of their size, and 0.03 eV at most), and 21 vacancies' formation energies by 0.03 eV on average (1.4% of their size, and 0.13 eV at most). Cells of twice the size moved 14 barriers by 0.09 eV on average (3.0% of their size, and 0.39 eV at most), and 12 vacancies' formation energies by 0.07 eV on average (2.3% of their size, and 0.29 eV at most). VASP in our DFT code's place moved 7 barriers by 0.01 eV on average (0.3% of their size, and 0.02 eV at most), and 4 vacancies' formation energies by 0.01 eV on average (0.3% of their size, and 0.02 eV at most). The search can miss a lower path or form. Of 53 routes that a test searched again, twice as hard and with other potentials, 4 ended with a saddle or a resting form over 0.1 eV lower, and 2 with one that much higher, by up to 23% of the barrier. Binding energies are less sure in proportion. The denser mesh moved 7 of them by 0.03 eV on average (9% of their size, and 0.06 eV at most), and the larger cells moved 10 by 0.04 eV (10%, and 0.14 eV at most).", "doubts": ["Some of these results are doubtful; see the notes after them."], "host": {"name": "NiSi₂", "structure": "fluorite", "space_group": "Fm-3m (225)", "r²SCAN lattice constants, Å": [5.386, 5.386, 5.386], "r²SCAN bulk modulus, GPa": 161, "supercell": "192 sites, at least 15.23 Å from their images", "formation energy, eV per atom": {"r²SCAN": -0.35, "PBEsol": -0.45, "RPBE": -0.31, "optB86b-vdW": -0.33}, "r²SCAN mean Bader charges, e": {"Ni": -0.97, "Si": 0.49}, "r²SCAN chemical potentials, in eV from the pure elements'": {"Ni-rich (where Si vacancies cost nothing)": {"Ni": -0.71, "Si": -0.17}, "Si-rich": {"Ni": -1.05, "Si": 0.0}}}, "values": {"migration barrier, eV": {"PBEsol": 2.25, "RPBE": 1.98, "optB86b-vdW": 2.09}, "vacancy's formation energy, eV": {"against pure Si": {"r²SCAN": 0.17, "PBEsol": 0.71, "RPBE": 0.59, "optB86b-vdW": 0.56}, "Ni-rich (where Si vacancies cost nothing)": {"r²SCAN": 0.0, "PBEsol": 0.03, "RPBE": 0.12, "optB86b-vdW": 0.07}, "Si-rich": {"r²SCAN": 0.17, "PBEsol": 0.71, "RPBE": 0.59, "optB86b-vdW": 0.56}}, "activation energy with equilibrium vacancies, eV": {"Ni-rich (where Si vacancies cost nothing)": {"PBEsol": 2.25, "RPBE": 1.98, "optB86b-vdW": 2.09}, "Si-rich": {"PBEsol": 2.39, "RPBE": 2.02, "optB86b-vdW": 2.1}}, "r²SCAN binding energy of a pair 4.66 Å apart, partly with the quicker settings, eV": -0.18, "the path's highest hop that moves the guest": {"in which": "the guest moves 2.32 Å", "its top over the lowest pair, eV": {"r²SCAN": 1.81, "PBEsol": 1.56, "RPBE": 1.23, "optB86b-vdW": 1.36}}, "directions": "That barrier is for travel in all three dimensions."}, "rates": {"about": "Each is log₁₀ of a rate in s⁻¹, as ν exp(−E/kT) with that functional's energy. ν is 5.7 THz, the frequency in a sine-shaped well of the limiting hop's r²SCAN height, length and mass. That leaves out the entropy and the number of equivalent hops, which can add two or more decades, and an error of 0.1 eV is 0.75 decades at 400 °C.", "one pair's passages over the highest saddle": {"100 °C": {"r²SCAN": -17.4, "PBEsol": -17.7, "RPBE": -14.0, "optB86b-vdW": -15.4}, "400 °C": {"r²SCAN": -4.0, "PBEsol": -4.1, "RPBE": -2.1, "optB86b-vdW": -2.9}, "800 °C": {"r²SCAN": 2.3, "PBEsol": 2.2, "RPBE": 3.5, "optB86b-vdW": 3.0}}}, "the lowest form, in r²SCAN": {"form": "The guest is on a site of Ni, 0.15 Å from its centre. Empty or shared site: Si (4.3 Å from the guest). An atom of Ni (2.5 Å from the guest) stands on a site of Si.", "guest's nearest atoms' distances, Å": {"Si": [2.24, 2.25, 2.26, 2.26, 2.27, 2.27, 2.28], "Ni": [2.54]}, "guest's Bader charge, e": -1.06, "guest's Bader volume, Å³": 13.1, "guest's moment, μB": 0.0, "relaxation volume, Å³": -18.4}, "the highest saddle, in r²SCAN": {"on a hop in which": "an atom of Si moves 2.5 Å", "that atom's nearest atoms' distances, Å": {"Ni": [2.16, 2.22, 2.56], "Si": [2.47, 2.63], "Co": [2.67]}, "guest's nearest atoms' distances, Å": {"Ni": [2.41, 2.43, 2.52, 2.59], "Si": [2.45, 2.51, 2.67, 2.71, 2.74, 2.77]}, "guest's Bader charge, e": 0.23, "guest's Bader volume, Å³": 12.6, "guest's moment, μB": 1.7, "relaxation volume, Å³": -10.2, "atoms around the guest (x y z from it, Å)": "Ni 1.13 1.69 -1.30; Ni 1.19 -1.41 1.58; Si -0.24 0.09 -2.43; Si -0.16 -2.50 0.09; Ni -1.66 -1.37 -1.31; Ni -1.55 1.44 1.50; Si 2.09 -0.21 -1.65; Si -0.14 0.05 2.71; Si -0.18 2.73 0.16; Si -2.77 0.05 0.11"}, "path": {"about": "Energies here are r²SCAN's with the quicker settings, over form A, which is the lowest with the final ones. These hops can be repeated without end, and each round advances the guest by 3.3 Å along [2 -1 -1] on average.", "forms": {"A": {"energy, eV": 0.0, "form": "The guest is on a site of Ni, 0.15 Å from its centre. Empty or shared site: Si (4.3 Å from the guest). An atom of Ni (2.5 Å from the guest) stands on a site of Si."}, "B": {"energy, eV": 0.04, "form": "The guest is on a site of Ni, 0.15 Å from its centre. Empty or shared site: Si (4.4 Å from the guest). An atom of Ni (2.5 Å from the guest) stands on a site of Si."}, "C": {"energy, eV": 0.64, "form": "The guest is on a site of Ni, 0.13 Å from its centre. Empty or shared site: Si (2.4 Å from the guest). An atom of Ni (2.5 Å from the guest) stands on a site of Si."}, "D": {"energy, eV": 1.51, "form": "The guest is on a site of Si, 0.06 Å from its centre. Empty or shared site: Ni (2.3 Å from the guest). An atom of Ni (3.7 Å from the guest) stands on a site of Si."}, "E": {"energy, eV": 1.07, "form": "The guest is on a site of Si, 0.02 Å from its centre. Empty site: Si (3.8 Å from the guest)."}, "F": {"energy, eV": 1.48, "form": "The guest is on a site of Si, 0.02 Å from its centre. Empty site: Si (2.7 Å from the guest)."}}, "hops": [{"from": "A", "to": "B", "in which": "an atom of Si moves 2.48 Å", "top, eV": 1.36}, {"from": "B", "to": "C", "in which": "an atom of Si moves 2.49 Å", "top, eV": 1.71}, {"from": "C", "to": "D", "in which": "the guest moves 2.32 Å", "top, eV": 1.88}, {"from": "D", "to": "E", "in which": "an atom of Ni moves 2.3 Å", "top, eV": 2.19}, {"from": "E", "to": "F", "in which": "an atom of Si moves 2.5 Å", "top, eV": 2.25}, {"from": "F", "to": "E", "in which": "an atom of Si moves 2.5 Å", "top, eV": 2.25}, {"from": "E", "to": "D", "in which": "an atom of Ni moves 2.3 Å", "top, eV": 2.19}, {"from": "D", "to": "C", "in which": "the guest moves 2.32 Å", "top, eV": 1.88}, {"from": "C", "to": "B", "in which": "an atom of Si moves 2.49 Å", "top, eV": 1.71}, {"from": "B", "to": "A", "in which": "an atom of Si moves 2.48 Å", "top, eV": 1.36}]}, "notes_on_the_results": {"doubts": ["A host atom's hop limits the path, and atoms can take wrong sites well under its top. Cycles with two host atoms on wrong sites weren't tried, so the barrier is an upper bound.", "The host's atoms are arranged otherwise in the lowest pair than round the lone vacancy. The other methods take r²SCAN's choice for each, which may itself make their binding energies differ."]}, "run_times": ["r²SCAN relaxation of the perfect supercell, in our DFT code (192 atoms): 103 s on 16 vCPUs (AMD EPYC).", "r²SCAN single points at the full cutoff, on the fine mesh with a search for lower electronic states, and on the coarse mesh, in our DFT code, 9 runs (191 to 192 atoms): 58 to 109 s each on one H100.", "single points in PBEsol, RPBE, optB86b-vdW, in our DFT code, 4 runs (191 to 192 atoms): 13 to 212 s each on one H100.", "relaxations of a reference crystal or molecule in each functional, in our DFT code, 8 runs (1 to 8 atoms): 6 to 29 s each on 8 vCPUs (AMD EPYC).", "a search for forms and paths with the learned potential PET-MAD-S 1.6, which only proposes structures (191 atoms): 2,717 s on 16 vCPUs (AMD EPYC).", "a stretch of the search for the lowest path, which is many r²SCAN relaxations and elastic bands, in our DFT code (191 atoms): 1,200 s on one H100.", "a search for single sites' forms with the learned potential PET-MAD-S 1.6, which only proposes structures, 2 runs (191 to 192 atoms): 199 to 417 s each on 8 vCPUs (AMD EPYC).", "r²SCAN relaxations of one site, in our DFT code, 2 runs (191 to 192 atoms): 251 to 956 s each on 8 vCPUs (AMD EPYC, AMD EPYC 9755)."]}